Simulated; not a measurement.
{"material": "amorphous Sc₀.₅Si₀.₅O₁.₀₇N₀.₄₆ on AlGaAs₂", "family": "amorphous insulators on silicon, germanium and other cubic channels", "design": {"channel": "AlGaAs2", "host": "Sc", "guest": "Si", "share": 0.5, "nitrogen": 0.3}, "what": "one periodic stack of amorphous Sc₀.₅Si₀.₅O₁.₀₇N₀.₄₆ and AlGaAs₂(001), with two interfaces", "formula": "Al24Ga24Sc29As40N29O70Si29", "method": "A stack is periodic, with two abrupt interfaces on AlGaAs₂(001), and has no native oxide, interlayer, hydrogen or fixed charge. Both of the channel's faces end in Al and Ga. The insulator has just enough extra anions to take the electrons of the faces' cut bonds. The channel is an unstrained, ordered cell of eight atoms, and not a random alloy. The insulator was melted and quenched between the faces by the learned potential PET-MAD, with every mass set to 25 u, under restraints that keep the channel whole, its back bonds free of anions, the anions apart and the film unpolarised. Then r²SCAN relaxed it for up to about eight steps at one k-point, with the channel's inner planes held, and lined up the two sides by the potentials at their atoms. The insulator's edges are medians over 6 cells of the glass alone, which PET-MAD quenched and r²SCAN relaxed. They are from PBE0 with 1/ε∞ of exact exchange, in one snapshot of PET-MAD's zero-point and 300 K vibrations. The channel's edges are HSE06's at r²SCAN's lattice, with the valence edge raised as spin–orbit coupling raises r²SCAN's. The code is our DFT code, but for the channel's lattice and spin–orbit shift and the glass's ε∞, which are VASP's.", "check_against_measurements": {"summary": "This method failed its check, against internal photoemission from one group on 12 channels and photoemission from seven groups on silicon. Between channels, a change in the insulator's conduction edge over the channel's valence edge was 0.68 eV off (root mean square), where 0.5 was allowed and predicting no change gives 0.70. A change of insulator was 0.69 eV off for electrons, against 0.64, and 0.87 for holes, against 0.92. Without silica, both were about twice as far off as predicting no change. Against internal photoemission, the conduction edges of insulators other than silica lay 0.5 eV too low on silicon, on average, and 0.5 eV too high on germanium. Barriers for holes were 0.7 eV too high on average, and Al₂O₃'s and HfO₂'s on silicon 0.9 to 2.3 eV too high. Nine of the alloy channels weren't compared, SiGe among them. The channel's gap, which the barrier for electrons subtracts, is unchecked, as are the density, the permittivity and the bonds.", "properties": {}}, "caveats": ["The potential feels no long-range field, and it sets where the ions near the interface end up, and so the interface's dipole. Melting eight pairs again in r²SCAN moved their mean barriers by up to 0.7 eV, and the standard errors leave that out.", "A stack has a gap if r²SCAN gives it over 0.3 eV at its one k-point. The others are averaged in, and the mean is unsound if they are the majority.", "By our own rule, a cell is partly crystallised if its cations' strongest Bragg peak is over half a perfect crystal's. Glassy ones have 0.15 to 0.4 of it, and some lie between.", "The hybrid's gaps of these glasses can miss those of real films by about 2 eV either way. Silica's is 9.9 eV against a measured 8.9 (Afanas'ev and Stesmans, 2000)."], "this_stack": {"electron_barrier_ev": 1.82, "hole_barrier_ev": 2.07, "r2scan_gap_at_one_k_point_ev": 1.95}, "mean_of_all_stacks": {"electron_barrier_ev": 1.538, "hole_barrier_ev": 2.348, "percent_with_a_gap": 100.0}, "partly_crystallised": false, "strongest_bragg_peak_of_the_cations": 0.284, "mean_atom_of_the_channel_faces": {"bonds_to_insulator_anions": 2.0, "bonds_to_insulator_cations": 0.0, "bonds_along_the_face": 0.0, "share_with_under_four_bonds": 0.062}, "largest_force_left_ev_angstrom": 0.291, "quench_ps": 13.8, "structure_from_learned_potential": {"lattice_angstrom": [[11.347, 0.0, 0.0], [0.0, 11.347, 0.0], [0.0, 0.0, 31.884]], "sites_fractional": [["Al", 0.9466, 0.9845, 0.4473], ["Ga", 0.2339, 0.237, 0.4389], ["Al", 0.0302, 0.5233, 0.4536], ["Ga", 0.2397, 0.7278, 0.4379], ["Al", 0.5333, 0.0026, 0.4428], ["Ga", 0.7229, 0.2218, 0.4401], ["Al", 0.5651, 0.5478, 0.4477], ["Ga", 0.7727, 0.7477, 0.4423], ["As", 0.1162, 0.3748, 0.3983], ["As", 0.387, 0.1244, 0.4023], ["As", 0.1172, 0.8815, 0.406], ["As", 0.3914, 0.6179, 0.4], ["As", 0.6282, 0.3824, 0.4012], ["As", 0.869, 0.1221, 0.3965], ["As", 0.635, 0.8658, 0.3982], ["As", 0.8918, 0.6173, 0.3998], ["Al", 0.9996, 0.2499, 0.3544], ["Ga", 0.2519, 0.0013, 0.3584], ["Al", 0.0035, 0.7525, 0.3564], ["Ga", 0.2506, 0.4943, 0.356], ["Al", 0.5005, 0.2547, 0.3562], ["Ga", 0.7468, 0.9964, 0.3532], ["Al", 0.5026, 0.7504, 0.3548], ["Ga", 0.7577, 0.5021, 0.3557], ["As", 0.1246, 0.125, 0.3114], ["As", 0.3754, 0.375, 0.3114], ["As", 0.1246, 0.625, 0.3114], ["As", 0.3754, 0.875, 0.3114], ["As", 0.6246, 0.125, 0.3114], ["As", 0.8754, 0.375, 0.3114], ["As", 0.6246, 0.625, 0.3114], ["As", 0.8754, 0.875, 0.3114], ["Al", 0.0, 0.0, 0.2669], ["Ga", 0.25, 0.25, 0.2669], ["Al", 0.0, 0.5, 0.2669], ["Ga", 0.25, 0.75, 0.2669], ["Al", 0.5, 0.0, 0.2669], ["Ga", 0.75, 0.25, 0.2669], ["Al", 0.5, 0.5, 0.2669], ["Ga", 0.75, 0.75, 0.2669], ["As", 0.1246, 0.375, 0.2224], ["As", 0.3754, 0.125, 0.2224], ["As", 0.1246, 0.875, 0.2224], ["As", 0.3754, 0.625, 0.2224], ["As", 0.6246, 0.375, 0.2224], ["As", 0.8754, 0.125, 0.2224], ["As", 0.6246, 0.875, 0.2224], ["As", 0.8754, 0.625, 0.2224], ["Al", 0.0, 0.25, 0.1779], ["Ga", 0.25, 0.0, 0.1779], ["Al", 0.0, 0.75, 0.1779], ["Ga", 0.25, 0.5, 0.1779], ["Al", 0.5, 0.25, 0.1779], ["Ga", 0.75, 0.0, 0.1779], ["Al", 0.5, 0.75, 0.1779], ["Ga", 0.75, 0.5, 0.1779], ["As", 0.1246, 0.125, 0.1335], ["As", 0.3754, 0.375, 0.1335], ["As", 0.1246, 0.625, 0.1335], ["As", 0.3754, 0.875, 0.1335], ["As", 0.6246, 0.125, 0.1335], ["As", 0.8754, 0.375, 0.1335], ["As", 0.6246, 0.625, 0.1335], ["As", 0.8754, 0.875, 0.1335], ["Al", 0.0077, 0.9912, 0.0849], ["Ga", 0.2511, 0.2439, 0.0852], ["Al", 0.0034, 0.5001, 0.0868], ["Ga", 0.2498, 0.7476, 0.089], ["Al", 0.5001, 0.9994, 0.0855], ["Ga", 0.7589, 0.2432, 0.0886], ["Al", 0.5009, 0.4991, 0.0933], ["Ga", 0.7519, 0.7569, 0.0866], ["As", 0.1334, 0.3805, 0.0402], ["As", 0.3725, 0.115, 0.0362], ["As", 0.1306, 0.8521, 0.0375], ["As", 0.3852, 0.6241, 0.0499], ["As", 0.6213, 0.3732, 0.0514], ["As", 0.8877, 0.1233, 0.0403], ["As", 0.6261, 0.8744, 0.0394], ["As", 0.8797, 0.6297, 0.0389], ["Al", 0.9759, 0.2896, 0.9962], ["Ga", 0.2794, 0.942, 0.99], ["Al", 0.0224, 0.7134, 0.9853], ["Ga", 0.3074, 0.477, 0.0019], ["Al", 0.5053, 0.2568, 0.0004], ["Ga", 0.7452, 0.0138, 0.9947], ["Al", 0.498, 0.732, 0.9975], ["Ga", 0.7034, 0.5381, 0.0117], ["O", 0.0966, 0.9864, 0.5372], ["O", 0.7558, 0.2774, 0.4946], ["N", 0.37, 0.2115, 0.7603], ["O", 0.5101, 0.2515, 0.8931], ["Si", 0.6514, 0.0197, 0.804], ["Sc", 0.3798, 0.0041, 0.648], ["O", 0.2561, 0.3465, 0.4861], ["N", 0.2402, 0.5138, 0.8802], ["O", 0.2321, 0.0723, 0.6143], ["N", 0.5007, 0.1018, 0.6864], ["O", 0.6361, 0.0981, 0.4658], ["O", 0.5705, 0.5009, 0.5691], ["Si", 0.9964, 0.4654, 0.6234], ["Si", 0.6496, 0.7358, 0.7989], ["N", 0.6378, 0.0757, 0.8523], ["Si", 0.2013, 0.607, 0.9216], ["Sc", 0.1893, 0.9017, 0.5878], ["O", 0.5845, 0.0822, 0.7627], ["O", 0.7149, 0.9329, 0.7214], ["O", 0.1992, 0.971, 0.8506], ["O", 0.9571, 0.6133, 0.4914], ["Si", 0.8187, 0.8807, 0.6925], ["Si", 0.5055, 0.1132, 0.8734], ["N", 0.0621, 0.3563, 0.8565], ["Si", 0.9074, 0.9744, 0.6131], ["O", 0.1628, 0.1214, 0.4711], ["N", 0.9146, 0.8841, 0.8761], ["N", 0.997, 0.1535, 0.8824], ["N", 0.7302, 0.2292, 0.6533], ["Si", 0.0215, 0.8579, 0.7565], ["O", 0.7398, 0.4928, 0.8617], ["O", 0.3057, 0.5699, 0.9537], ["O", 0.5044, 0.7529, 0.5381], ["O", 0.1446, 0.9293, 0.7603], ["O", 0.1223, 0.7464, 0.546], ["Sc", 0.3954, 0.7314, 0.6646], ["Sc", 0.6341, 0.9016, 0.6115], ["N", 0.4077, 0.8451, 0.9709], ["O", 0.8328, 0.3365, 0.9841], ["O", 0.4969, 0.5099, 0.8996], ["O", 0.7934, 0.0429, 0.7955], ["O", 0.4905, 0.0469, 0.6032], ["Sc", 0.7582, 0.0706, 0.5266], ["Sc", 0.2739, 0.0439, 0.7918], ["Sc", 0.6654, 0.329, 0.8676], ["N", 0.4979, 0.7687, 0.8925], ["O", 0.0458, 0.3052, 0.9488], ["Sc", 0.3811, 0.671, 0.8589], ["O", 0.7716, 0.7299, 0.921], ["O", 0.4576, 0.931, 0.4829], ["O", 0.1754, 0.5825, 0.4576], ["Si", 0.4563, 0.878, 0.9231], ["O", 0.5508, 0.322, 0.8114], ["Si", 0.494, 0.4802, 0.6134], ["O", 0.1309, 0.5043, 0.7986], ["N", 0.8512, 0.9658, 0.5634], ["O", 0.7853, 0.2105, 0.5705], ["N", 0.1282, 0.3848, 0.6226], ["O", 0.7593, 0.738, 0.8341], ["Sc", 0.7002, 0.1104, 0.7041], ["Si", 0.1048, 0.6492, 0.7988], ["O", 0.0824, 0.6112, 0.9498], ["O", 0.8243, 0.7396, 0.6828], ["Sc", 0.1092, 0.8772, 0.8959], ["N", 0.9983, 0.8469, 0.6142], ["Si", 0.8594, 0.1663, 0.7853], ["O", 0.3119, 0.3613, 0.828], ["O", 0.2417, 0.7026, 0.8071], ["N", 0.198, 0.4873, 0.5436], ["Si", 0.1866, 0.4348, 0.8395], ["Sc", 0.3193, 0.5278, 0.4917], ["O", 0.9536, 0.9002, 0.7126], ["Si", 0.9008, 0.7868, 0.8359], ["O", 0.5334, 0.2313, 0.5526], ["N", 0.9543, 0.1209, 0.6233], ["O", 0.1993, 0.976, 0.9382], ["O", 0.6537, 0.4009, 0.9404], ["O", 0.6129, 0.8795, 0.7941], ["N", 0.0847, 0.2376, 0.5421], ["N", 0.5863, 0.6046, 0.9743], ["O", 0.8304, 0.707, 0.5473], ["O", 0.6224, 0.9789, 0.5467], ["Si", 0.2341, 0.4636, 0.5994], ["N", 0.5977, 0.2851, 0.7232], ["Si", 0.4897, 0.1817, 0.7319], ["Sc", 0.2761, 0.0745, 0.8921], ["Sc", 0.3637, 0.3745, 0.904], ["O", 0.2242, 0.7355, 0.8984], ["O", 0.441, 0.7494, 0.7263], ["Sc", 0.6483, 0.6536, 0.8871], ["N", 0.4464, 0.0185, 0.9089], ["O", 0.8688, 0.8663, 0.4712], ["N", 0.83, 0.2748, 0.8235], ["Sc", 0.5282, 0.9003, 0.7278], ["Si", 0.977, 0.2386, 0.8393], ["O", 0.372, 0.9426, 0.7579], ["O", 0.0207, 0.3979, 0.4909], ["N", 0.3906, 0.1357, 0.838], ["N", 0.962, 0.5698, 0.6588], ["Si", 0.8531, 0.8463, 0.9245], ["O", 0.3381, 0.9176, 0.5463], ["Si", 0.1411, 0.361, 0.5174], ["N", 0.9864, 0.5555, 0.5756], ["O", 0.7668, 0.232, 0.9108], ["O", 0.5476, 0.6613, 0.8227], ["O", 0.9259, 0.8642, 0.7935], ["Si", 0.0783, 0.1086, 0.5117], ["O", 0.5171, 0.8719, 0.6605], ["O", 0.9016, 0.3569, 0.6101], ["Si", 0.8912, 0.5825, 0.5343], ["O", 0.9441, 0.0891, 0.4907], ["O", 0.6636, 0.6479, 0.4717], ["Si", 0.4126, 0.2631, 0.8083], ["Sc", 0.2777, 0.7859, 0.7503], ["Sc", 0.5633, 0.2042, 0.62], ["O", 0.7329, 0.4526, 0.7008], ["N", 0.7884, 0.9547, 0.647], ["Si", 0.0826, 0.2628, 0.9037], ["Sc", 0.4732, 0.0561, 0.5415], ["Sc", 0.9565, 0.8516, 0.5363], ["O", 0.6975, 0.6871, 0.7551], ["N", 0.431, 0.3813, 0.9699], ["Sc", 0.0694, 0.7069, 0.683], ["N", 0.7864, 0.9742, 0.9403], ["O", 0.2065, 0.6066, 0.6073], ["Sc", 0.71, 0.3593, 0.7681], ["Sc", 0.8943, 0.4957, 0.833], ["O", 0.3669, 0.4174, 0.5991], ["O", 0.6852, 0.7363, 0.6041], ["N", 0.5583, 0.3752, 0.641], ["O", 0.9772, 0.8223, 0.9504], ["Si", 0.1234, 0.6163, 0.5644], ["O", 0.3275, 0.7277, 0.4894], ["N", 0.9903, 0.6643, 0.8341], ["Sc", 0.8657, 0.708, 0.6196], ["O", 0.8151, 0.2139, 0.7408], ["O", 0.7919, 0.4784, 0.5336], ["O", 0.4653, 0.603, 0.6337], ["Sc", 0.6078, 0.3695, 0.5273], ["O", 0.2352, 0.7109, 0.6935], ["Sc", 0.8192, 0.0682, 0.8873], ["Sc", 0.8175, 0.5916, 0.7232], ["Sc", 0.8867, 0.3226, 0.5329], ["Si", 0.4045, 0.8278, 0.5145], ["Si", 0.8445, 0.2225, 0.6188], ["Si", 0.5338, 0.4828, 0.9496], ["Si", 0.6552, 0.3492, 0.6794], ["Sc", 0.1139, 0.1972, 0.6089], ["O", 0.639, 0.1894, 0.9788], ["O", 0.0024, 0.1642, 0.7946], ["O", 0.4937, 0.4705, 0.4888], ["N", 0.0603, 0.7102, 0.7504], ["O", 0.2276, 0.2471, 0.9047], ["O", 0.839, 0.4887, 0.7746], ["Sc", 0.6417, 0.6621, 0.5499], ["O", 0.299, 0.8531, 0.6317], ["Si", 0.7282, 0.2843, 0.956]]}, "structure_after_r2scan": {"lattice_angstrom": [[11.347, 0.0, 0.0], [0.0, 11.347, 0.0], [0.0, 0.0, 31.884]], "sites_fractional": [["Al", 0.9384, 0.9881, 0.4486], ["Ga", 0.2297, 0.2388, 0.4429], ["Al", 0.0248, 0.53, 0.4546], ["Ga", 0.2404, 0.7378, 0.4429], ["Al", 0.5231, 0.0085, 0.4468], ["Ga", 0.7207, 0.2223, 0.4403], ["Al", 0.5495, 0.5607, 0.4455], ["Ga", 0.7641, 0.7523, 0.4443], ["As", 0.1145, 0.3765, 0.4007], ["As", 0.383, 0.1297, 0.4045], ["As", 0.1142, 0.8855, 0.4087], ["As", 0.3835, 0.6301, 0.3996], ["As", 0.6242, 0.3863, 0.403], ["As", 0.8659, 0.1245, 0.3966], ["As", 0.6264, 0.8713, 0.4008], ["As", 0.8859, 0.6218, 0.4015], ["Al", 0.9999, 0.251, 0.355], ["Ga", 0.2506, 0.0019, 0.3593], ["Al", 0.0033, 0.7533, 0.3575], ["Ga", 0.2497, 0.4951, 0.3568], ["Al", 0.5003, 0.2559, 0.357], ["Ga", 0.7445, 0.9956, 0.354], ["Al", 0.503, 0.7534, 0.3545], ["Ga", 0.7566, 0.5016, 0.3564], ["As", 0.1246, 0.125, 0.3114], ["As", 0.3754, 0.375, 0.3114], ["As", 0.1246, 0.625, 0.3114], ["As", 0.3754, 0.875, 0.3114], ["As", 0.6246, 0.125, 0.3114], ["As", 0.8754, 0.375, 0.3114], ["As", 0.6246, 0.625, 0.3114], ["As", 0.8754, 0.875, 0.3114], ["Al", 0.0, 0.0, 0.2669], ["Ga", 0.25, 0.25, 0.2669], ["Al", 0.0, 0.5, 0.2669], ["Ga", 0.25, 0.75, 0.2669], ["Al", 0.5, 0.0, 0.2669], ["Ga", 0.75, 0.25, 0.2669], ["Al", 0.5, 0.5, 0.2669], ["Ga", 0.75, 0.75, 0.2669], ["As", 0.1246, 0.375, 0.2224], ["As", 0.3754, 0.125, 0.2224], ["As", 0.1246, 0.875, 0.2224], ["As", 0.3754, 0.625, 0.2224], ["As", 0.6246, 0.375, 0.2224], ["As", 0.8754, 0.125, 0.2224], ["As", 0.6246, 0.875, 0.2224], ["As", 0.8754, 0.625, 0.2224], ["Al", 0.0, 0.25, 0.1779], ["Ga", 0.25, 0.0, 0.1779], ["Al", 0.0, 0.75, 0.1779], ["Ga", 0.25, 0.5, 0.1779], ["Al", 0.5, 0.25, 0.1779], ["Ga", 0.75, 0.0, 0.1779], ["Al", 0.5, 0.75, 0.1779], ["Ga", 0.75, 0.5, 0.1779], ["As", 0.1246, 0.125, 0.1335], ["As", 0.3754, 0.375, 0.1335], ["As", 0.1246, 0.625, 0.1335], ["As", 0.3754, 0.875, 0.1335], ["As", 0.6246, 0.125, 0.1335], ["As", 0.8754, 0.375, 0.1335], ["As", 0.6246, 0.625, 0.1335], ["As", 0.8754, 0.875, 0.1335], ["Al", 0.0046, 0.9929, 0.0852], ["Ga", 0.2497, 0.2448, 0.0866], ["Al", 0.0016, 0.5009, 0.0874], ["Ga", 0.2463, 0.7501, 0.0898], ["Al", 0.4983, 0.0006, 0.086], ["Ga", 0.7584, 0.2439, 0.0891], ["Al", 0.4969, 0.5025, 0.0932], ["Ga", 0.7505, 0.7578, 0.0873], ["As", 0.1289, 0.3777, 0.0419], ["As", 0.3679, 0.1168, 0.0382], ["As", 0.1228, 0.8533, 0.0394], ["As", 0.3775, 0.6267, 0.0501], ["As", 0.6191, 0.3736, 0.0534], ["As", 0.8847, 0.1252, 0.0406], ["As", 0.6256, 0.8774, 0.0406], ["As", 0.8753, 0.6288, 0.0406], ["Al", 0.9687, 0.2939, 0.9976], ["Ga", 0.2714, 0.9471, 0.9941], ["Al", 0.0093, 0.7193, 0.9876], ["Ga", 0.298, 0.4738, 0.005], ["Al", 0.5006, 0.2585, 0.003], ["Ga", 0.7363, 0.0226, 0.9957], ["Al", 0.495, 0.7379, 0.0002], ["Ga", 0.7001, 0.5362, 0.0129], ["O", 0.0745, 0.9963, 0.5425], ["O", 0.7484, 0.2776, 0.4956], ["N", 0.3473, 0.1994, 0.7662], ["O", 0.4975, 0.2652, 0.8976], ["Si", 0.6393, 0.0313, 0.8119], ["Sc", 0.3633, 0.0096, 0.6485], ["O", 0.245, 0.3546, 0.4899], ["N", 0.2253, 0.5272, 0.8783], ["O", 0.1968, 0.0751, 0.6175], ["N", 0.4703, 0.0559, 0.7012], ["O", 0.6383, 0.0946, 0.467], ["O", 0.5494, 0.5113, 0.565], ["Si", 0.9784, 0.4706, 0.6251], ["Si", 0.6369, 0.7439, 0.8042], ["N", 0.623, 0.0915, 0.8594], ["Si", 0.1846, 0.6091, 0.9218], ["Sc", 0.1566, 0.9094, 0.5944], ["O", 0.57, 0.0904, 0.7716], ["O", 0.6985, 0.936, 0.7262], ["O", 0.1849, 0.9753, 0.857], ["O", 0.9533, 0.6172, 0.4932], ["Si", 0.7992, 0.8844, 0.6951], ["Si", 0.4886, 0.1258, 0.8799], ["N", 0.0513, 0.3662, 0.8572], ["Si", 0.8754, 0.9817, 0.6139], ["O", 0.172, 0.1244, 0.4796], ["N", 0.9049, 0.8829, 0.8785], ["N", 0.9863, 0.1644, 0.8836], ["N", 0.7098, 0.2302, 0.6552], ["Si", 0.0103, 0.8637, 0.7564], ["O", 0.7187, 0.497, 0.8664], ["O", 0.2794, 0.5405, 0.952], ["O", 0.5186, 0.7923, 0.5439], ["O", 0.1357, 0.9341, 0.7603], ["O", 0.1016, 0.7564, 0.5484], ["Sc", 0.3718, 0.7394, 0.6604], ["Sc", 0.6246, 0.8949, 0.6039], ["N", 0.3998, 0.8505, 0.9758], ["O", 0.8237, 0.3395, 0.9886], ["O", 0.4868, 0.5165, 0.9054], ["O", 0.7826, 0.0543, 0.8052], ["O", 0.4262, 0.1271, 0.6067], ["Sc", 0.7231, 0.0882, 0.5282], ["Sc", 0.2614, 0.0354, 0.7995], ["Sc", 0.6509, 0.3306, 0.8696], ["N", 0.4816, 0.7793, 0.8965], ["O", 0.028, 0.3221, 0.9492], ["Sc", 0.3628, 0.6904, 0.8596], ["O", 0.7531, 0.7391, 0.9246], ["O", 0.4433, 0.9528, 0.4896], ["O", 0.1704, 0.5927, 0.4605], ["Si", 0.4426, 0.8886, 0.9276], ["O", 0.5305, 0.3236, 0.8114], ["Si", 0.4785, 0.4876, 0.6104], ["O", 0.1235, 0.5094, 0.7965], ["N", 0.8094, 0.9706, 0.5646], ["O", 0.7549, 0.2256, 0.5731], ["N", 0.1108, 0.3935, 0.6244], ["O", 0.7535, 0.7331, 0.8354], ["Sc", 0.6732, 0.1039, 0.7026], ["Si", 0.0932, 0.6525, 0.7993], ["O", 0.069, 0.6203, 0.9514], ["O", 0.8006, 0.7433, 0.6857], ["Sc", 0.0967, 0.8818, 0.9012], ["N", 0.9689, 0.8579, 0.6123], ["Si", 0.8387, 0.1783, 0.7885], ["O", 0.2974, 0.367, 0.8296], ["O", 0.2285, 0.7085, 0.8093], ["N", 0.1755, 0.4964, 0.5457], ["Si", 0.1738, 0.4429, 0.8386], ["Sc", 0.3061, 0.5335, 0.4954], ["O", 0.9344, 0.9061, 0.7148], ["Si", 0.8932, 0.7889, 0.8372], ["O", 0.5143, 0.2539, 0.5411], ["N", 0.9279, 0.1258, 0.6221], ["O", 0.1867, 0.9817, 0.9434], ["O", 0.6467, 0.4056, 0.9462], ["O", 0.6083, 0.8893, 0.804], ["N", 0.0686, 0.2461, 0.5443], ["N", 0.5794, 0.6081, 0.9781], ["O", 0.8157, 0.7151, 0.5442], ["O", 0.5843, 0.0372, 0.5616], ["Si", 0.215, 0.4724, 0.6005], ["N", 0.5605, 0.272, 0.7196], ["Si", 0.4648, 0.1658, 0.7373], ["Sc", 0.2587, 0.0859, 0.8977], ["Sc", 0.3442, 0.3949, 0.9086], ["O", 0.2159, 0.742, 0.9038], ["O", 0.4205, 0.7825, 0.7182], ["Sc", 0.6278, 0.6592, 0.8923], ["N", 0.4306, 0.031, 0.9159], ["O", 0.8603, 0.8708, 0.4725], ["N", 0.8161, 0.2886, 0.8265], ["Sc", 0.5122, 0.9097, 0.7412], ["Si", 0.9642, 0.25, 0.8405], ["O", 0.366, 0.9149, 0.7804], ["O", 0.0076, 0.4028, 0.4915], ["N", 0.3731, 0.1436, 0.845], ["N", 0.9437, 0.5703, 0.6622], ["Si", 0.8393, 0.8522, 0.9264], ["O", 0.3252, 0.9225, 0.5546], ["Si", 0.1257, 0.3679, 0.5191], ["N", 0.9655, 0.5659, 0.5785], ["O", 0.7587, 0.2391, 0.9135], ["O", 0.5334, 0.6711, 0.8279], ["O", 0.9202, 0.8692, 0.7955], ["Si", 0.0688, 0.1151, 0.5146], ["O", 0.4824, 0.8822, 0.6369], ["O", 0.8851, 0.3617, 0.6117], ["Si", 0.8787, 0.5902, 0.5343], ["O", 0.9403, 0.0953, 0.4905], ["O", 0.6506, 0.6527, 0.4731], ["Si", 0.3918, 0.2632, 0.8118], ["Sc", 0.2634, 0.7864, 0.751], ["Sc", 0.5712, 0.2194, 0.6021], ["O", 0.6869, 0.4495, 0.7037], ["N", 0.7637, 0.9608, 0.6505], ["Si", 0.069, 0.2764, 0.9046], ["Sc", 0.4219, 0.0837, 0.5471], ["Sc", 0.9326, 0.8643, 0.5384], ["O", 0.6639, 0.7027, 0.7572], ["N", 0.4252, 0.3848, 0.9754], ["Sc", 0.0738, 0.6873, 0.686], ["N", 0.7771, 0.9833, 0.9414], ["O", 0.1866, 0.6165, 0.6092], ["Sc", 0.6702, 0.3572, 0.7651], ["Sc", 0.8604, 0.5036, 0.832], ["O", 0.3481, 0.43, 0.5979], ["O", 0.6812, 0.7259, 0.605], ["N", 0.5478, 0.3778, 0.6342], ["O", 0.9604, 0.8302, 0.9547], ["Si", 0.1025, 0.626, 0.5658], ["O", 0.3319, 0.7365, 0.4962], ["N", 0.978, 0.6635, 0.8339], ["Sc", 0.8535, 0.7095, 0.6226], ["O", 0.7798, 0.213, 0.7446], ["O", 0.7794, 0.4852, 0.5331], ["O", 0.4551, 0.6085, 0.6332], ["Sc", 0.5965, 0.3883, 0.5195], ["O", 0.2354, 0.6728, 0.6976], ["Sc", 0.8089, 0.0768, 0.8883], ["Sc", 0.771, 0.5954, 0.7233], ["Sc", 0.8739, 0.3283, 0.5338], ["Si", 0.401, 0.844, 0.5212], ["Si", 0.8226, 0.2304, 0.6207], ["Si", 0.5263, 0.4849, 0.9542], ["Si", 0.6216, 0.343, 0.6774], ["Sc", 0.0896, 0.204, 0.6114], ["O", 0.6341, 0.1903, 0.9817], ["O", 0.9831, 0.178, 0.7949], ["O", 0.4756, 0.4832, 0.4857], ["N", 0.0566, 0.7186, 0.7513], ["O", 0.2135, 0.2604, 0.9091], ["O", 0.7927, 0.4965, 0.7749], ["Sc", 0.6347, 0.6661, 0.5489], ["O", 0.2484, 0.8632, 0.6448], ["Si", 0.7218, 0.288, 0.9589]]}, "definitions": "The barrier for holes is the channel's valence edge less the insulator's, and that for electrons is the insulator's conduction edge less the channel's. By our own rule, the glass's valence edge passes over one filled level for every 20 anions, which in oxides usually puts it 0.2 to 0.7 eV under the highest, and with nitrogen can put it further. Its conduction edge passes over up to as many empty levels that are spread over fewer than ten atoms.", "run_times": ["r²SCAN and HSE06 on the channel's crystal in our DFT code (8 atoms): 41 s on 16 vCPUs (AMD EPYC).", "melt, quench and vibrations of the glass with PET-MAD, 6 runs (116 atoms): 2,148 to 4,333 s each on 4 vCPUs (AMD EPYC).", "r²SCAN relaxation of the glass in our DFT code, 6 runs (116 atoms): 137 to 401 s each on 16 vCPUs (AMD EPYC, Intel Xeon).", "levels of the glass in our DFT code, once with HSE06 and twice with dielectric-dependent PBE0, 6 runs (116 atoms): 233 to 393 s each on 16 vCPUs (AMD EPYC, Intel Xeon).", "melt and quench of the insulator on the channel with PET-MAD, 10 runs (245 atoms): 622 to 1,292 s each on 16 vCPUs (AMD EPYC, Intel Xeon).", "r²SCAN relaxation of the stack in our DFT code, 10 runs (245 atoms): 180 to 632 s each on 16 vCPUs (AMD EPYC, Intel Xeon)."]}